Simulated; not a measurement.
{"material": "amorphous Si₇₅Zr₂₅ oxynitride with 70% N", "family": "silicate glasses and oxynitrides", "design": {"base": "Si", "second": "Zr", "second_percent": 25, "third": null, "third_percent": 0, "fourth": null, "fourth_percent": 0, "nitrogen": 70}, "nominal_atomic_percent": {"N": 41.79, "O": 17.91, "Si": 30.22, "Zr": 10.07}, "method": "One cell of this glass, which learned potentials quenched from the melt and DFT then relaxed. One cell's values scatter about the glass's. Springs kept the hot anions from pairing. So fast a quench leaves more disorder than a real glass has, and the composition may really crystallise or unmix. VASP then calculated the cells in r²SCAN+rVV10 at one k-point, without spin. A cell counts as relaxed if no force is over 0.15 eV/Å. A learned potential proposes how the ions follow a strain or a field, and directions in which it slides are pinned. That can leave one cell's modulus a fifth too high. The moduli are Voigt's averages, an upper bound. Neighbours are counted within 1.32 times the cation's usual distance to its three nearest anions, and their means are over the cations. The mean bond length averages each kind of bond's median. The formation energy is from the elements' crystals and molecules, whose runs had their own cutoff and k-meshes, with no correction. The electrons' responses are plain r²SCAN's. The spectrum is of independent electrons on a finer mesh, with the empty bands raised by HSE06's shift. Tauc's line is fitted where α is 30,000 to 200,000 per cm, and no gap is given where it ends well below the cells' lowest transitions. The index is at 633 nm, from ε∞ in a finite field, with that spectrum's dispersion.", "check_against_measurements": {"summary": "Against measurements on dense films and bulk glasses of oxides and oxynitrides, this method's mean error, and its root-mean-square error in a change, were: density 1% low and 5% (45 cases); Young's modulus 18% low and 21% (29 cases); index 1% high and 3% (34 cases); dielectric constant κ 3% low and 37% (76 cases); Tauc gap 13% low and 23% (31 cases, and 1 with no value). Over amorphous materials of all sorts, they were 1% high and 2% for 50 bond lengths, and 1% high and 13% for 53 coordination numbers. No formation energy or thermal conductivity was compared.", "properties": {"density": {"bar": "met", "least_change_taken_as_resolved": "12%"}, "Young's modulus": {"bar": "missed, with an error in a change of 21% (23% among films), against a bar of 11% and 64% for predicting no change", "least_change_taken_as_resolved": "26%"}, "refractive index": {"bar": "missed, with an error in a change of 4.1% among films, against a bar of 3.5% and 19% for predicting no change", "least_change_taken_as_resolved": "7%"}, "dielectric constant κ": {"bar": "missed, with an error in a change of 37% (45% among films), against a bar of 15% and 90% for predicting no change", "least_change_taken_as_resolved": "57%"}, "Tauc gap": {"bar": "missed, with an error in a change of 23%, against a bar of 9% and 39% for predicting no change", "least_change_taken_as_resolved": "26%"}, "mean bond length": {"bar": "missed, with an error in a change of 2.7% among films, against a bar of 2% and 22% for predicting no change", "least_change_taken_as_resolved": "4%"}, "mean coordination number": {"bar": "missed, with an error in a change of 13% (15% among films), against a bar of 10% and 69% for predicting no change", "least_change_taken_as_resolved": "17%"}}}, "atoms_in_the_cell": {"N": 42, "O": 17, "Si": 30, "Zr": 10}, "density_g_per_cm3": 3.805, "youngs_modulus_gpa": 196.007, "mean_coordination": 4.45, "mean_bond_length_angstrom": 1.869, "formation_energy_ev_per_atom": -1.745, "bulk_modulus_gpa": 146.858, "shear_modulus_gpa": 76.712, "failures": [], "structure_from_the_learned_potential": {"cubic_cell_side_angstrom": 10.465, "positions_angstrom": {"N": [[7.717, 7.474, 2.532], [4.568, 1.742, 5.037], [8.327, 5.883, 4.843], [0.604, 1.836, 2.618], [4.84, 9.555, 2.795], [1.058, 2.658, 10.302], [5.325, 8.73, 5.153], [4.634, 2.464, 9.41], [1.734, 6.921, 7.668], [4.94, 5.908, 4.552], [6.787, 7.243, 7.255], [3.218, 1.36, 1.421], [10.38, 8.803, 9.179], [6.945, 1.971, 7.693], [3.184, 3.498, 3.343], [0.202, 0.771, 8.611], [1.919, 9.707, 3.555], [0.307, 4.583, 1.886], [4.715, 6.439, 1.985], [5.618, 0.564, 0.423], [6.767, 3.564, 5.318], [10.405, 7.531, 3.249], [8.525, 10.099, 7.126], [2.247, 7.132, 4.831], [6.664, 5.881, 0.203], [7.122, 0.765, 5.172], [2.09, 1.409, 4.991], [5.687, 9.905, 7.531], [9.962, 0.319, 4.659], [7.487, 4.736, 7.995], [0.437, 9.074, 6.558], [8.514, 8.284, 5.197], [2.23, 7.251, 2.005], [8.132, 0.348, 9.647], [5.088, 4.286, 7.357], [4.249, 6.955, 6.964], [8.865, 3.25, 3.544], [1.109, 5.709, 10.117], [9.484, 6.688, 7.437], [3.782, 6.595, 9.829], [3.058, 4.311, 5.735], [5.188, 3.552, 1.355]], "O": [[7.187, 2.714, 10.429], [6.881, 4.915, 2.812], [0.905, 2.543, 7.104], [3.336, 1.81, 7.523], [2.825, 4.166, 0.966], [3.013, 9.333, 6.368], [8.053, 10.46, 1.832], [2.49, 10.065, 8.796], [2.738, 4.45, 8.407], [9.162, 2.864, 9.065], [6.973, 8.603, 0.197], [9.033, 6.825, 0.163], [1.067, 10.424, 0.647], [6.52, 2.016, 3.075], [0.637, 4.138, 4.56], [3.8, 9.025, 0.491], [0.185, 4.334, 8.237]], "Si": [[0.285, 2.585, 8.688], [3.633, 7.346, 0.911], [5.865, 5.129, 1.565], [4.437, 5.382, 6.059], [7.579, 7.219, 0.857], [1.052, 10.049, 9.551], [9.473, 9.58, 5.757], [3.873, 3.265, 8.151], [2.416, 6.005, 9.048], [0.011, 3.48, 3.174], [8.199, 6.929, 6.29], [0.998, 0.632, 3.896], [7.221, 10.194, 0.501], [6.706, 3.593, 7.027], [1.563, 8.055, 3.5], [8.829, 7.294, 3.832], [1.282, 4.235, 0.509], [2.736, 7.682, 6.392], [0.243, 7.841, 7.724], [3.218, 2.731, 4.827], [5.532, 8.286, 6.725], [4.299, 10.323, 1.426], [1.451, 1.477, 1.124], [7.839, 1.962, 9.163], [7.724, 4.407, 4.13], [7.02, 0.414, 6.815], [9.296, 10.131, 8.61], [3.645, 3.044, 1.83], [5.65, 2.37, 0.266], [6.143, 2.055, 4.636]], "Zr": [[0.235, 6.609, 1.4], [1.117, 4.593, 6.407], [3.933, 10.194, 4.543], [8.366, 1.182, 3.419], [1.587, 0.48, 6.812], [9.075, 5.313, 9.016], [5.771, 7.71, 3.497], [3.208, 5.62, 3.515], [5.777, 6.027, 8.671], [4.406, 0.433, 8.801]]}}, "structure_relaxed_by_dft": {"cubic_cell_side_angstrom": 10.451, "positions_angstrom": {"N": [[7.73, 7.451, 2.499], [4.56, 1.755, 5.033], [8.31, 5.876, 4.82], [0.593, 1.844, 2.618], [4.844, 9.553, 2.803], [1.058, 2.654, 10.296], [5.312, 8.716, 5.145], [4.613, 2.431, 9.405], [1.741, 6.904, 7.651], [4.944, 5.893, 4.547], [6.796, 7.228, 7.243], [3.209, 1.356, 1.428], [10.363, 8.771, 9.169], [6.945, 1.972, 7.673], [3.161, 3.503, 3.337], [0.199, 0.764, 8.613], [1.921, 9.708, 3.573], [0.283, 4.598, 1.87], [4.713, 6.443, 1.985], [5.619, 0.567, 0.44], [6.761, 3.559, 5.308], [10.405, 7.518, 3.236], [8.509, 10.073, 7.123], [2.271, 7.143, 4.815], [6.638, 5.868, 0.193], [7.118, 0.76, 5.167], [2.089, 1.424, 4.988], [5.681, 9.875, 7.527], [9.951, 0.34, 4.676], [7.461, 4.732, 7.995], [0.437, 9.053, 6.543], [8.508, 8.274, 5.175], [2.237, 7.257, 2.003], [8.116, 0.355, 9.64], [5.076, 4.258, 7.345], [4.253, 6.942, 6.959], [8.847, 3.248, 3.532], [1.109, 5.718, 10.107], [9.498, 6.637, 7.39], [3.784, 6.601, 9.813], [3.044, 4.323, 5.725], [5.175, 3.55, 1.355]], "O": [[7.175, 2.724, 10.41], [6.875, 4.901, 2.799], [0.898, 2.535, 7.093], [3.324, 1.785, 7.513], [2.815, 4.174, 0.964], [3.022, 9.328, 6.385], [8.048, 10.419, 1.838], [2.483, 10.034, 8.812], [2.742, 4.439, 8.408], [9.152, 2.866, 9.039], [6.949, 8.591, 0.185], [9.002, 6.803, 0.124], [1.046, 10.408, 0.66], [6.522, 2.002, 3.066], [0.628, 4.139, 4.554], [3.799, 9.023, 0.496], [0.209, 4.33, 8.244]], "Si": [[0.297, 2.575, 8.684], [3.633, 7.347, 0.912], [5.851, 5.127, 1.563], [4.43, 5.361, 6.054], [7.555, 7.202, 0.833], [1.041, 10.02, 9.55], [9.453, 9.574, 5.751], [3.868, 3.245, 8.15], [2.418, 5.999, 9.036], [0.003, 3.494, 3.159], [8.201, 6.914, 6.268], [0.995, 0.649, 3.898], [7.207, 10.183, 0.5], [6.695, 3.587, 7.011], [1.57, 8.054, 3.49], [8.825, 7.281, 3.81], [1.273, 4.241, 0.51], [2.742, 7.673, 6.384], [0.244, 7.817, 7.705], [3.205, 2.749, 4.827], [5.533, 8.265, 6.714], [4.292, 10.321, 1.432], [1.444, 1.475, 1.13], [7.825, 1.966, 9.146], [7.709, 4.397, 4.12], [7.008, 0.406, 6.809], [9.275, 10.106, 8.609], [3.632, 3.048, 1.83], [5.638, 2.367, 0.27], [6.139, 2.048, 4.633]], "Zr": [[0.218, 6.631, 1.38], [1.097, 4.611, 6.406], [3.921, 10.191, 4.545], [8.369, 1.182, 3.406], [1.573, 0.479, 6.795], [9.064, 5.28, 9.003], [5.784, 7.706, 3.498], [3.212, 5.622, 3.513], [5.771, 6.013, 8.659], [4.386, 0.396, 8.794]]}}, "run_times": ["melt and quench on the learned potential PET-MAD-S 1.6 (with VASP's single points, to correct its pressure), 6 runs (97 to 102 atoms): 5,364 to 7,292 s each on 4 vCPUs (AMD EPYC).", "r²SCAN+rVV10 relaxation in VASP, 6 runs (97 to 102 atoms): 173 to 358 s each on 16 vCPUs (AMD EPYC, Intel Xeon).", "r²SCAN response to a field in VASP, 4 runs (97 to 102 atoms): 667 to 1,352 s each on 16 vCPUs (AMD EPYC, Intel Xeon).", "r²SCAN+rVV10 force constants in VASP, 4 runs (97 to 102 atoms): 230 to 711 s each on 16 vCPUs (AMD EPYC).", "r²SCAN+rVV10 elastic constants in VASP, 6 runs (97 to 102 atoms): 410 to 778 s each on 16 vCPUs (AMD EPYC, Intel Xeon).", "HSE06 levels in VASP, 4 runs (97 to 102 atoms): 79 to 149 s each on 16 vCPUs (AMD EPYC, Intel Xeon).", "r²SCAN optical spectrum in VASP, 4 runs (97 to 102 atoms): 312 to 425 s each on 16 vCPUs (AMD EPYC)."]}